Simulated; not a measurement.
{"formula": "La4RuRh2", "space_group": "C2/m", "property": "orbital make-up of the electronic states", "method": {"name": "r²SCAN, with Löwdin's projections of the states", "program": "our DFT code", "known_error": "In our tests on 61 crystals, our DFT code and VASP agreed within 0.05 eV on a centre and 1 point on a share nine times in ten, but another choice of orbitals often changes a share by 10 to 60% of itself, and typically moves a centre by 0.1 eV, or by 0.3 for an early metal's d and 0.7 for a metal's p."}, "notes": ["Our DFT code projects the states on free atoms' orbitals, made orthogonal by Löwdin's method, and our own script averages over energy, so counts and shares are approximate.", "A shell's centre is the mean energy of the middle 80% of its filled states, over all its element's atoms, and its marks are the means around their 10% and 90% points. Its count includes its share of the bonds, so a formally empty shell has one too.", "Energies are from the Fermi level, and states are counted down to −12 eV, or −17 for La 5d. A shell may have gaps between its marks, so its centre is a mean and needn't be a level. Weight in a distant band can pull a mark far out, and the centre too.", "Densities of states are of both spins, and are converged to about 5%, except beside narrow peaks and in dips. Those at the Fermi level are averaged over about 0.1 eV, so beside a steep edge they take in its tail.", "The rest of the states lies in shells that aren't named, such as most elements' outer s, or in no orbital, as between the atoms. Most metals' empty p shells aren't projected on, so their neighbours' counts and shares take in part of that weight.", "The d shell of La is wide enough to take in part of the neighbours' states, so its weight in the filled states and at the Fermi level can be too high.", "The f shell of La is empty in the free atom, so its count is mixed in from other states, and its weight in the filled states and at the Fermi level depends much on the projection."], "structure": {"cell": {"a": 11.754, "b": 4.321, "c": 8.951, "beta": 127.8}, "sites": [["La", "4i", 0.0803, 0, 0.3781], ["La", "4i", 0.3122, 0, 0.9098], ["Ru", "2a", 0, 0, 0], ["Rh", "4i", 0.3389, 0, 0.3544]], "relaxed_in": "r²SCAN", "starting_structure": "a calculated one from the Alexandria database"}, "values": {"filled_shells": {"La 5d": {"electrons_per_atom": 2.1, "centre_eV": -2.06, "lower_mark_eV": -3.3, "upper_mark_eV": -0.4}, "La 4f": {"electrons_per_atom": 0.2, "centre_eV": -1.85, "lower_mark_eV": -2.9, "upper_mark_eV": -0.5}, "Ru 4d": {"electrons_per_atom": 7.4, "centre_eV": -1.99, "lower_mark_eV": -3.0, "upper_mark_eV": -1.2}, "Rh 4d": {"electrons_per_atom": 8.3, "centre_eV": -2.39, "lower_mark_eV": -3.1, "upper_mark_eV": -1.4}}, "states_at_the_fermi_level_per_eV_per_atom": 0.5, "mean_states_per_eV_per_atom_in_ranges_from_the_fermi_level": {"−1.5 to 0 eV": 0.79, "−0.3 to 0 eV": 0.53, "0 to 0.3 eV": 0.58, "0 to 1.5 eV": 0.91}, "shares_at_the_fermi_level_percent": {"La 5d": 61, "Rh 4d": 9, "La 4f": 6, "Ru 4d": 5, "the rest": 20}, "states_at_the_fermi_level_per_eV_per_atom_of_its_element": {"La 5d": 0.53, "La 4f": 0.049, "Ru 4d": 0.16, "Rh 4d": 0.16}}, "ground_state": {"method": "r²SCAN", "program": "our DFT code", "energy_above_hull_meV_per_atom": 38, "magnetic_order": "none"}, "notes_on_the_results": {"notes": ["Within 1.5 eV of the Fermi level the density of states, per eV and atom and averaged over about 0.1 eV, is highest (1.78) at −1.45 eV. Within 1.5 eV of the Fermi level it is lowest (0.49) at −0.05 eV."]}, "run_times": {"this_property": ["Our DFT code, r²SCAN single point with density of states (7 atoms, 9×9×9 k-mesh, 17×17×17 k-mesh for the density of states): 97 s on 16 vCPUs (AMD EPYC)."]}}